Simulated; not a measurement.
{"formula": "LiBaAs", "space_group": "P-6m2", "property": "point defect", "of": {"defect": "O on As's site"}, "method": {"name": "r²SCAN+rVV10 supercell at one k-point, searched from several starting structures in PBEsol, corrected for its size, and set against HSE06's band edges", "program": "VASP 6.6.1, with our DFT code for the band edges and the permittivity, and pydefect 0.10.1 for the correction"}, "notes": ["Charges from +1 to −1 were calculated, in a supercell of 48 atoms whose images lie 11.9 Å apart. There, at one mean-value k-point, away from Γ, VASP relaxed ten defect structures with PBEsol, and then, with r²SCAN+rVV10, the best at each charge that the defect held. A relaxation stops, often at its first step in the second functional, once it is predicted to gain under 4 meV more in the first or 8 meV in the second, and that gain is counted. One that runs out of steps may have up to 50 meV left. The size correction (after Kumagai and Oba) uses a static permittivity of 14 to 31 by axis.", "O₂ is taken as no richer than at 1000 K and 1 bar, and all else is at 0 K.", "Only the nearest neighbours are listed, so longer bonds may be left out.", "The remaining notes are on the crystal's structure and ground state.", "A real form can lie above another if it is made at high pressure or temperature. DFT can also misrank two forms, as r²SCAN puts rutile above anatase, and hcp Co above bcc."], "caution": "Some of these results are doubtful; see the notes after them.", "values": {"host_band_gap_eV": 1.22, "stable_charges": [1, 0], "transition_levels": [{"charges": "+1/0", "above_valence_band_eV": 1.22, "below_conduction_band_eV": 0.01, "kind": "shallow donor"}], "formation_energy_with_fermi_level_at_valence_band_top_eV": {"+1": 0.84, "0": 2.05, "-1": 4.01}, "formation_energy_with_fermi_level_in_mid_gap_eV": 1.45, "growth_for_these_energies": {"favours_the_defect": "most", "chemical_potentials_from_elements_at_0_K_eV": {"O": -5.85, "As": -3.24}, "in_equilibrium_with": ["solid Li₄BaAs₂ from OQMD", "solid Ba₅As₃ from the Materials Project", "solid Li₂O from the Materials Project"]}}, "structure": {"cell": {"a": 4.506, "c": 4.571}, "sites": [["Li", "1a", 0, 0, 0], ["Ba", "1d", "1/3", "2/3", 0.5], ["As", "1e", "2/3", "1/3", 0]], "relaxed_in": "r²SCAN+rVV10", "starting_structure": "a calculated one from the Materials Project"}, "ground_state": {"method": "r²SCAN+rVV10", "program": "our DFT code", "energy_above_hull_meV_per_atom": 44, "magnetic_order": "none"}, "notes_on_the_results": {"notes": ["Aligned by the mean electrostatic potential, HSE06's valence-band top lies 0.24 eV below r²SCAN+rVV10's, and its conduction-band bottom 0.09 eV above r²SCAN+rVV10's, whose gap is 0.89 eV with the supercell's settings. Unless it is said below, a deep level stays put while those edges move, so its depth changes by that edge's shift.", "The level (+1/0) is shallow: no deeper state of its electron was found by a search that began in PBEsol, and a hydrogen-like model with a calculated band mass of 0.21 free-electron masses binds it by under 0.01 eV. No negative state was found to be stable in the gap (though the crossing (+1/−1) lies only 0.36 eV inside the conduction band).", "At a charge of +1, it has 3 Li at 1.93 Å and 3 Ba at 3.11 to 3.19 Å, where As had 3 Li at 2.60 Å and 6 Ba at 3.46 Å (of which 3 Ba are now 4.02 to 4.06 Å away), and lies 0.5 Å off the site, and 3 Li atoms have moved 0.7 Å towards the defect's site.", "At a charge of −1 it or the atoms near it can rearrange, but the best such structure that was found misses being stable by 0.73 eV where it comes nearest: it has 3 Li at 1.94 to 2.00 Å and 3 Ba at 2.83 to 2.88 Å, where As had 3 Li at 2.60 Å and 6 Ba at 3.46 Å (of which 3 Ba are now 4.32 to 4.38 Å away), and lies 1.0 Å off the site, and 3 Li atoms have moved 0.8 to 0.9 Å towards the defect's site.", "At a charge of −1 the extra electrons spread widely from each of the search's usual starting structures that settled in PBEsol, whose conduction band lies too low. So three distorted starting structures were relaxed again at a k-point where that band lies 0.08 eV higher. None gave a settled structure with those electrons localised in the gap. A DX centre isn't ruled out.", "The remaining notes are on the crystal's structure and ground state.", "The crystal lies 44 meV per atom above another structure of this formula, one built by analogy with a form of LiBaP, in space group P6_3/mmc.", "At its size, the gap in r²SCAN+rVV10 is typically 20 to 40% too narrow, by our tests, and can be under half the real one."], "on_the_method": {"known_error": "Twenty donors' levels were 0.15 eV from measured ones on average, but the seven deeper than 0.1 eV were 0.4 off and the worst 1.4; formation energies were 0.5 eV off for Schottky and Frenkel pairs, nearly all in halides, and a like calculation of neutral oxygen vacancies was 0.8 eV off."}}, "run_times": {"this_property": ["Our DFT code, r²SCAN single point, 2 runs (3 atoms): 7 s (5×5×5 k-mesh) and 7 s (8×8×8 k-mesh) on 4 vCPUs (AMD EPYC).", "Our DFT code, r²SCAN single point with band energies, 2 runs (3 atoms, 7×7×7 k-mesh): 7 s (bands at 3 k-points) and 11 s (bands at 133 k-points) on 4 vCPUs (AMD EPYC).", "Our DFT code, HSE06 single point with band energies (3 atoms, 6×6×6 k-mesh, bands at 1 k-point): 21 s on 16 vCPUs (AMD EPYC).", "Our DFT code, r²SCAN single point with band energies (3 atoms, 7×7×7 k-mesh, bands at 4 k-points): 8 s on 4 vCPUs (Intel Xeon).", "Our DFT code, r²SCAN DFPT Γ-point phonons, permittivity and Born charges with their ground state (3 atoms, 7×7×7 k-mesh, further k-points of its own for the field's response): 59 s on 4 vCPUs (Intel Xeon).", "pydefect, finite-size charge corrections, 10 runs: 2 s each on 4 vCPUs (AMD EPYC), summing to 20 s.", "Its runs, timed or not, include those on the perfect crystal, and any on an element, but not those behind its hull of competing phases."]}}